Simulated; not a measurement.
{"material": "Pb(111) on TiO₂-ended SrTiO₃(001) (cubic perovskite structure)", "family": "metal films on oxides and halides", "design": {"metal": "Pb(111)", "substrate": "SrTiO3(001):TiO2"}, "interface": "Pb(111) on TiO₂-ended SrTiO₃(001) (cubic perovskite structure)", "metal_structure": "fcc", "model": "A clean film on a clean face, at 0 K. It is strained to a common cell with at least six of its atoms to a layer, and never to a smaller one or a multiple of that, even where the two lattices match, so it usually meets the face at many different sites. The work of adhesion is the work to part them, or twice the metal's surface energy if that is less. The contact angle follows from it by the Young–Dupré equation.", "method": "r²SCAN+rVV10 with PAW at 450 eV, in the DFT code. The learned potential PET-MAD searched for the face's reconstruction and the film's placing, and DFT relaxed the lowest that it found, with the ceramic's lower half held and the film's outer layers rigid. There is no dipole correction. Each material's crystal and surface energy, and an insulator's band edges, were calculated once beforehand, and aren't among this design's timed runs.", "check_against_measurements": {"summary": "The work of adhesion was compared with published wetting, mostly read at second hand (Harding 1970, Ogino 1973, Li 1992, Gladkikh 2015, and others). Nearly all is of liquid drops, whose works were divided by 0.78, the median ratio of the liquids' measured tensions to the calculated surface energies. On 46 pairs, changes were 0.73 J/m² off, against 0.84 for predicting none, but changes of substrate alone were no better than predicting none, and Fe, Co and Ni on silica came out about 1 J/m² too low. So the least change is supported only for a change of metal. A single contact angle, fitted to all pairs, does better, at 0.60. Pairs that reacted in the laboratory were left out, though some are allowed here, such as Ti on MgO. The angle was not scored, and the height and the barrier are unchecked. Three pairs that were found later, on Y₂O₃ and BaTiO₃, were missed by 0.4 to 0.6 J/m², and leave those figures nearly as they are. Only 16 of the listed crystals were compared, so the rest are unchecked, as are films of Sb, Bi and compounds.", "properties": {"work of adhesion": {"bar": "missed, with an error in a change of 0.73 J/m² where at most 0.45 was allowed, and 73% of signs right where 80% were needed", "least_change_taken_as_resolved": "0.8 J/m²"}}, "failed": {"a work of adhesion's change between two substrates": "an error in a change of 0.68 J/m², against a bar of 0.45 and 0.60 for predicting no change"}}, "warnings": ["A barrier below about 1 eV may be no barrier at all, since r²SCAN's Fermi level stops near its own conduction edge, which lies up to 0.8 eV below HSE06's.", "There is no Hubbard U, and no spin unless the metal is a magnet, so electrons that pass to the oxide's cations are poorly described."], "work_of_adhesion_J_per_m2": 0.58, "work_to_part_J_per_m2": 0.58, "work_to_part_before_sides_relax_J_per_m2": 0.68, "work_to_part_by_PET_MAD_J_per_m2": 0.3, "given_back_as_sides_relax_J_per_m2": {"film": 0.04, "ceramic": 0.06}, "contact_angle_degrees": 76, "metal_surface_energy_J_per_m2": 0.47, "ceramic_surface_energy_mean_of_both_faces_J_per_m2": 1.43, "first_layer_above_highest_ceramic_atom_angstrom": 2.76, "first_layer_to_nearest_ceramic_atom": {"Pb–Sr": {"least_angstrom": 4.57, "mean_angstrom": 5.05, "film_atoms": 12, "film_atoms_near_the_least": 6, "near_means_within_angstrom": 0.35}, "Pb–O": {"least_angstrom": 2.49, "mean_angstrom": 3.1, "film_atoms": 12, "film_atoms_near_the_least": 2, "near_means_within_angstrom": 0.35}, "Pb–Ti": {"least_angstrom": 3.25, "mean_angstrom": 3.42, "film_atoms": 12, "film_atoms_near_the_least": 11, "near_means_within_angstrom": 0.35}}, "in_the_top_angstrom_of_a_cell_of_the_bare_face": "2 O and 1 Ti", "area_angstrom2": 121.5, "film_principal_strains": [0.0227, -0.0684], "angle_as_laid_between_film_shortest_in_plane_bond_and_face_shortest_repeat_degrees": 5.7, "k_mesh": [3, 2, 1], "electron_barrier_with_HSE06_edges_eV": 0.31, "ceramic_HSE06_gap_on_its_mesh_eV": 3.36, "barrier_range_over_the_middle_atoms_eV": 0.24, "barrier_definition": "The bulk's HSE06 conduction edge, lined up on the electrostatic potential at the slab's middle atoms, less the slab's r²SCAN+rVV10 Fermi level. The range is the span of those atoms' line-ups. That span is between single sites of a thin, relaxed slab, and isn't the mean's error. In 173 test designs the innermost atoms alone moved the mean by at most about 0.25 eV.", "bulk_HSE06_and_r2SCAN_edges_seconds_on_16_CPUs": 19, "structure_relaxed_by_PET_MAD": {"cell_angstrom": [[3.897, 7.794, 0.0], [-11.691, 7.794, 0.0], [0.0, 0.0, 32.713]], "elements": ["Sr", "Sr", "Sr", "Sr", "Sr", "Sr", "Sr", "Sr", "O", "O", "O", "O", "O", "O", "O", "O", "Ti", "Ti", "Ti", "Ti", "Ti", "Ti", "Ti", "Ti", "O", "O", "O", "O", "O", "O", "O", "O", "O", "O", "O", "O", "O", "O", "O", "O", "Sr", "Sr", "Sr", "Sr", "Sr", "Sr", "Sr", "Sr", "O", "O", "O", "O", "O", "O", "O", "O", "Ti", "Ti", "Ti", "Ti", "Ti", "Ti", "Ti", "Ti", "O", "O", "O", "O", "O", "O", "O", "O", "O", "O", "O", "O", "O", "O", "O", "O", "Sr", "Sr", "Sr", "Sr", "Sr", "Sr", "Sr", "Sr", "O", "O", "O", "O", "O", "O", "O", "O", "Ti", "Ti", "Ti", "Ti", "Ti", "Ti", "Ti", "Ti", "O", "O", "O", "O", "O", "O", "O", "O", "O", "O", "O", "O", "O", "O", "O", "O", "Pb", "Pb", "Pb", "Pb", "Pb", "Pb", "Pb", "Pb", "Pb", "Pb", "Pb", "Pb", "Pb", "Pb", "Pb", "Pb", "Pb", "Pb", "Pb", "Pb", "Pb", "Pb", "Pb", "Pb", "Pb", "Pb", "Pb", "Pb", "Pb", "Pb", "Pb", "Pb", "Pb", "Pb", "Pb", "Pb", "Pb", "Pb", "Pb", "Pb", "Pb", "Pb", "Pb", "Pb", "Pb", "Pb", "Pb", "Pb"], "positions_angstrom": [[-7.793, 7.795, 5.688], [-7.793, 11.692, 5.688], [-3.896, 3.898, 5.688], [-3.896, 7.795, 5.688], [-3.896, 11.692, 5.688], [-11.69, 7.795, 5.688], [0.001, 3.898, 5.688], [0.001, 7.795, 5.688], [-5.846, 9.743, 5.5], [-5.846, 13.64, 5.5], [-1.949, 5.846, 5.5], [-1.949, 9.743, 5.5], [-5.846, 5.846, 5.5], [-9.743, 9.743, 5.5], [1.948, 5.846, 5.5], [-1.949, 1.948, 5.5], [-5.844, 9.743, 7.4], [-5.844, 13.64, 7.4], [-1.947, 5.846, 7.4], [-1.947, 9.743, 7.4], [-5.844, 5.846, 7.4], [-9.741, 9.743, 7.4], [1.95, 5.846, 7.4], [-1.947, 1.949, 7.4], [-7.794, 9.743, 7.446], [-7.794, 13.64, 7.446], [-3.897, 5.846, 7.446], [-3.897, 9.743, 7.446], [-7.794, 5.846, 7.446], [0.0, 1.949, 7.446], [0.0, 5.846, 7.446], [0.0, 9.743, 7.446], [-5.844, 7.794, 7.447], [-5.844, 11.691, 7.447], [-1.947, 3.897, 7.447], [-1.947, 7.794, 7.447], [-5.844, 3.897, 7.447], [-9.741, 7.794, 7.447], [-9.741, 11.691, 7.447], [1.95, 7.794, 7.447], [-7.794, 7.794, 9.417], [-7.794, 11.691, 9.417], [-3.897, 3.897, 9.417], [-3.897, 7.794, 9.417], [-3.897, 11.691, 9.417], [0.0, 0.0, 9.417], [0.0, 3.897, 9.417], [0.0, 7.794, 9.417], [-5.846, 9.743, 9.417], [-5.846, 13.64, 9.417], [-1.949, 5.846, 9.417], [-1.949, 9.743, 9.417], [-5.846, 5.846, 9.417], [-9.743, 9.743, 9.417], [1.948, 5.846, 9.417], [-1.949, 1.948, 9.417], [-5.842, 9.721, 11.31], [-5.846, 13.621, 11.314], [-1.946, 5.829, 11.322], [-1.941, 9.726, 11.325], [-5.839, 5.838, 11.317], [-9.741, 9.726, 11.312], [1.953, 5.83, 11.309], [-1.947, 1.931, 11.314], [-7.8, 9.757, 11.378], [-7.796, 13.649, 11.351], [-3.9, 5.86, 11.383], [-3.903, 9.757, 11.392], [-7.805, 5.852, 11.396], [-0.001, 1.955, 11.372], [0.005, 5.856, 11.387], [0.001, 9.757, 11.369], [-5.853, 7.806, 11.336], [-5.85, 11.693, 11.402], [-1.947, 3.906, 11.378], [-1.95, 7.807, 11.374], [-5.848, 3.919, 11.397], [-9.74, 7.8, 11.387], [1.946, 3.906, 11.386], [1.947, 7.802, 11.374], [-7.787, 7.786, 13.38], [-7.788, 11.666, 13.381], [-3.873, 3.871, 13.385], [-3.86, 7.782, 13.382], [-3.862, 11.682, 13.375], [-7.791, 15.568, 13.376], [0.0, 3.867, 13.371], [0.012, 7.77, 13.38], [-5.89, 9.67, 13.352], [-5.923, 13.643, 13.346], [-1.947, 5.864, 13.327], [-1.935, 9.762, 13.326], [-5.865, 5.957, 13.346], [-9.764, 9.746, 13.334], [1.995, 5.87, 13.343], [-1.948, 1.951, 13.337], [-5.783, 9.761, 15.171], [-5.795, 13.626, 15.165], [-1.91, 5.779, 15.167], [-1.884, 9.679, 15.17], [-5.784, 5.796, 15.171], [-9.721, 9.692, 15.159], [1.952, 5.781, 15.164], [-1.911, 1.883, 15.174], [-7.857, 9.769, 15.314], [-7.845, 13.635, 15.435], [-3.914, 5.892, 15.245], [-3.922, 9.785, 15.237], [-7.846, 5.883, 15.257], [-0.037, 1.963, 15.32], [-0.016, 5.885, 15.271], [-0.021, 9.802, 15.284], [-5.854, 7.844, 15.522], [-5.875, 11.695, 15.279], [-1.958, 3.942, 15.266], [-1.957, 7.845, 15.262], [-5.871, 3.965, 15.252], [-9.798, 7.805, 15.266], [1.882, 3.918, 15.261], [1.904, 7.827, 15.305], [-4.58, 14.499, 18.41], [-1.036, 19.01, 18.315], [-1.411, 15.698, 17.925], [-7.527, 16.451, 18.317], [-3.946, 21.029, 18.053], [-4.174, 17.749, 18.249], [-10.496, 18.404, 18.425], [-6.88, 22.963, 18.233], [-7.189, 19.693, 18.251], [-13.386, 20.282, 18.488], [-9.873, 24.84, 18.533], [-10.155, 21.621, 18.512], [-3.292, 15.992, 21.272], [-3.623, 12.743, 21.274], [-0.095, 17.285, 21.22], [-6.202, 17.915, 21.177], [-6.556, 14.679, 21.201], [-2.973, 19.23, 21.174], [-9.116, 19.829, 21.232], [-9.464, 16.58, 21.172], [-5.901, 21.143, 21.121], [-12.068, 21.815, 21.258], [-12.378, 18.545, 21.327], [-8.793, 23.083, 21.265], [-1.664, 17.437, 24.353], [-1.989, 14.189, 24.353], [-2.314, 10.942, 24.353], [-4.587, 19.385, 24.353], [-4.912, 16.138, 24.353], [-5.237, 12.89, 24.353], [-7.51, 21.334, 24.353], [-7.835, 18.086, 24.353], [-8.159, 14.839, 24.353], [-10.433, 23.282, 24.353], [-10.757, 20.035, 24.353], [-11.082, 16.787, 24.353], [-4.046, 14.406, 27.213], [-0.474, 18.952, 27.213], [-0.798, 15.705, 27.213], [-6.969, 16.354, 27.213], [-3.396, 20.901, 27.213], [-3.721, 17.653, 27.213], [-9.891, 18.303, 27.213], [-6.319, 22.85, 27.213], [-6.644, 19.602, 27.213], [-12.814, 20.252, 27.213], [-9.242, 24.798, 27.213], [-9.567, 21.55, 27.213]]}, "structure_relaxed_by_DFT": {"cell_angstrom": [[3.897, 7.794, 0.0], [-11.691, 7.794, 0.0], [0.0, 0.0, 32.713]], "elements": ["Sr", "Sr", "Sr", "Sr", "Sr", "Sr", "Sr", "Sr", "O", "O", "O", "O", "O", "O", "O", "O", "Ti", "Ti", "Ti", "Ti", "Ti", "Ti", "Ti", "Ti", "O", "O", "O", "O", "O", "O", "O", "O", "O", "O", "O", "O", "O", "O", "O", "O", "Sr", "Sr", "Sr", "Sr", "Sr", "Sr", "Sr", "Sr", "O", "O", "O", "O", "O", "O", "O", "O", "Ti", "Ti", "Ti", "Ti", "Ti", "Ti", "Ti", "Ti", "O", "O", "O", "O", "O", "O", "O", "O", "O", "O", "O", "O", "O", "O", "O", "O", "Sr", "Sr", "Sr", "Sr", "Sr", "Sr", "Sr", "Sr", "O", "O", "O", "O", "O", "O", "O", "O", "Ti", "Ti", "Ti", "Ti", "Ti", "Ti", "Ti", "Ti", "O", "O", "O", "O", "O", "O", "O", "O", "O", "O", "O", "O", "O", "O", "O", "O", "Pb", "Pb", "Pb", "Pb", "Pb", "Pb", "Pb", "Pb", "Pb", "Pb", "Pb", "Pb", "Pb", "Pb", "Pb", "Pb", "Pb", "Pb", "Pb", "Pb", "Pb", "Pb", "Pb", "Pb", "Pb", "Pb", "Pb", "Pb", "Pb", "Pb", "Pb", "Pb", "Pb", "Pb", "Pb", "Pb", "Pb", "Pb", "Pb", "Pb", "Pb", "Pb", "Pb", "Pb", "Pb", "Pb", "Pb", "Pb"], "positions_angstrom": [[-7.793, 7.795, 5.688], [-7.793, 11.692, 5.688], [-3.896, 3.898, 5.688], [-3.896, 7.795, 5.688], [-3.896, 11.692, 5.688], [-11.69, 7.795, 5.688], [0.001, 3.898, 5.688], [0.001, 7.795, 5.688], [-5.846, 9.743, 5.5], [-5.846, 13.64, 5.5], [-1.949, 5.846, 5.5], [-1.949, 9.743, 5.5], [-5.846, 5.846, 5.5], [-9.743, 9.743, 5.5], [1.948, 5.846, 5.5], [-1.949, 1.948, 5.5], [-5.844, 9.743, 7.4], [-5.844, 13.64, 7.4], [-1.947, 5.846, 7.4], [-1.947, 9.743, 7.4], [-5.844, 5.846, 7.4], [-9.741, 9.743, 7.4], [1.95, 5.846, 7.4], [-1.947, 1.949, 7.4], [-7.794, 9.743, 7.446], [-7.794, 13.64, 7.446], [-3.897, 5.846, 7.446], [-3.897, 9.743, 7.446], [-7.794, 5.846, 7.446], [0.0, 1.949, 7.446], [0.0, 5.846, 7.446], [0.0, 9.743, 7.446], [-5.844, 7.794, 7.447], [-5.844, 11.691, 7.447], [-1.947, 3.897, 7.447], [-1.947, 7.794, 7.447], [-5.844, 3.897, 7.447], [-9.741, 7.794, 7.447], [-9.741, 11.691, 7.447], [1.95, 7.794, 7.447], [-7.794, 7.794, 9.417], [-7.794, 11.691, 9.417], [-3.897, 3.897, 9.417], [-3.897, 7.794, 9.417], [-3.897, 11.691, 9.417], [0.0, 0.0, 9.417], [0.0, 3.897, 9.417], [0.0, 7.794, 9.417], [-5.846, 9.743, 9.417], [-5.846, 13.64, 9.417], [-1.949, 5.846, 9.417], [-1.949, 9.743, 9.417], [-5.846, 5.846, 9.417], [-9.743, 9.743, 9.417], [1.948, 5.846, 9.417], [-1.949, 1.948, 9.417], [-5.833, 9.731, 11.31], [-5.834, 13.632, 11.313], [-1.939, 5.836, 11.32], [-1.936, 9.732, 11.321], [-5.832, 5.842, 11.315], [-9.73, 9.735, 11.309], [1.961, 5.836, 11.307], [-1.938, 1.939, 11.314], [-7.8, 9.75, 11.367], [-7.798, 13.643, 11.348], [-3.902, 5.851, 11.366], [-3.905, 9.75, 11.37], [-7.803, 5.848, 11.379], [-0.002, 1.948, 11.366], [0.001, 5.849, 11.376], [-0.002, 9.749, 11.362], [-5.855, 7.8, 11.34], [-5.852, 11.691, 11.385], [-1.95, 3.898, 11.364], [-1.952, 7.8, 11.362], [-5.852, 3.909, 11.379], [-9.744, 7.798, 11.374], [1.942, 3.9, 11.365], [1.943, 7.794, 11.367], [-7.768, 7.794, 13.395], [-7.78, 11.685, 13.385], [-3.875, 3.875, 13.386], [-3.874, 7.783, 13.396], [-3.863, 11.682, 13.379], [-7.785, 15.574, 13.381], [0.005, 3.88, 13.376], [0.01, 7.776, 13.38], [-5.874, 9.693, 13.336], [-5.9, 13.646, 13.329], [-1.958, 5.856, 13.313], [-1.957, 9.756, 13.315], [-5.86, 5.923, 13.332], [-9.75, 9.761, 13.328], [1.986, 5.846, 13.332], [-1.95, 1.95, 13.321], [-5.787, 9.774, 15.164], [-5.794, 13.643, 15.156], [-1.911, 5.79, 15.161], [-1.889, 9.681, 15.164], [-5.789, 5.787, 15.166], [-9.715, 9.718, 15.154], [1.963, 5.807, 15.16], [-1.911, 1.904, 15.161], [-7.833, 9.759, 15.28], [-7.826, 13.632, 15.342], [-3.912, 5.87, 15.231], [-3.918, 9.777, 15.24], [-7.829, 5.878, 15.241], [-0.029, 1.95, 15.264], [-0.016, 5.87, 15.228], [-0.02, 9.776, 15.231], [-5.836, 7.827, 15.419], [-5.866, 11.701, 15.241], [-1.955, 3.922, 15.226], [-1.964, 7.824, 15.224], [-5.867, 3.938, 15.23], [-9.78, 7.806, 15.234], [1.896, 3.909, 15.274], [1.916, 7.812, 15.261], [-4.372, 14.399, 18.194], [-0.803, 18.94, 18.189], [-1.206, 15.668, 17.799], [-7.36, 16.37, 18.144], [-3.789, 20.943, 18.026], [-4.017, 17.655, 18.158], [-10.305, 18.312, 18.293], [-6.711, 22.872, 18.145], [-7.041, 19.599, 18.112], [-13.182, 20.244, 18.305], [-9.657, 24.793, 18.408], [-9.985, 21.55, 18.396], [-3.121, 15.948, 21.074], [-3.487, 12.733, 21.054], [0.072, 17.243, 21.046], [-6.054, 17.845, 21.006], [-6.392, 14.609, 21.003], [-2.811, 19.166, 20.989], [-8.974, 19.786, 21.033], [-9.305, 16.53, 20.994], [-5.726, 21.072, 20.978], [-11.942, 21.751, 21.05], [-12.212, 18.46, 21.106], [-8.629, 23.013, 21.089], [-1.831, 17.482, 24.058], [-2.155, 14.235, 24.058], [-2.48, 10.987, 24.058], [-4.753, 19.431, 24.058], [-5.078, 16.183, 24.058], [-5.403, 12.936, 24.058], [-7.676, 21.379, 24.058], [-8.001, 18.132, 24.058], [-8.326, 14.884, 24.058], [-10.599, 23.328, 24.058], [-10.924, 20.08, 24.058], [-11.248, 16.833, 24.058], [-4.212, 14.451, 26.918], [-0.64, 18.998, 26.918], [-0.965, 15.75, 26.918], [-7.135, 16.4, 26.918], [-3.563, 20.946, 26.918], [-3.887, 17.699, 26.918], [-10.058, 18.348, 26.918], [-6.485, 22.895, 26.918], [-6.81, 19.647, 26.918], [-12.98, 20.297, 26.918], [-9.408, 24.843, 26.918], [-9.733, 21.596, 26.918]]}, "run_times": ["search of a film's placings with PET-MAD (168 atoms): 154 s on 16 vCPUs (AMD EPYC).", "r²SCAN+rVV10 relaxation of a slab, 5 runs (48 to 168 atoms): 63 to 759 s each on 16 vCPUs (AMD EPYC, Intel Xeon).", "r²SCAN+rVV10 levels of a slab (168 atoms): 180 s on 16 vCPUs (AMD EPYC)."]}